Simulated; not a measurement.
{"material": "amorphous B₇₇C₁₂Si₆N₅ at 1.938 g/cm³", "nominal_atomic_percent": {"B": 77.0, "C": 12.0, "N": 5.0, "Si": 6.0}, "how_its_cells_were_made": "Learned potentials (NEPs) cooled 6 melts of about 100 atoms (starting temperature 2600 to 2900 K) at 5.8 to 6.4 K/ps, at the stated density. Of several coolings of each, the amorphous one of lowest energy was annealed by the learned potential PET-MAD. The amorphous ones were 6 from NEP89. VASP, in r²SCAN+rVV10 without spin, then relaxed each glass's atoms at 0 K. Springs hindered gas molecules from forming while it was hot. The density is an input. So fast a quench leaves far more dangling bonds than a real film has, and the composition may really crystallise or unmix.", "cell": "Number 5 of 6. One cell's values scatter about the glass's.", "atoms_in_the_cell": {"B": 77, "C": 12, "N": 5, "Si": 6}, "structure": {"method": "A learned potential's quench, last relaxed in r²SCAN+rVV10 by our DFT code.", "cubic_cell_side_angstrom": 10.135, "positions_angstrom": {"B": [[8.24, 5.09, 6.11], [5.08, 1.48, 5.34], [5.96, 6.74, 6.58], [1.76, 2.42, 7.86], [2.74, 1.14, 7.1], [6.73, 9.11, 8.51], [0.24, 3.45, 4.54], [3.94, 4.19, 8.75], [4.23, 2.17, 6.58], [3.28, 6.95, 6.68], [4.73, 8.21, 6.76], [4.39, 1.05, 7.92], [8.82, 6.82, 5.98], [8.43, 9.26, 8.0], [5.0, 2.16, 3.69], [10.06, 0.47, 3.85], [10.1, 6.94, 8.88], [0.64, 9.43, 2.66], [9.05, 3.7, 7.4], [7.81, 1.95, 9.42], [7.69, 4.75, 7.7], [9.54, 1.28, 8.99], [5.44, 7.7, 5.09], [4.55, 2.78, 8.18], [0.14, 2.69, 8.13], [0.76, 4.77, 2.28], [7.32, 3.46, 4.59], [1.57, 5.48, 8.12], [5.58, 0.28, 8.89], [2.46, 4.04, 7.83], [8.57, 5.88, 4.41], [0.59, 7.52, 6.85], [9.11, 7.55, 7.55], [1.63, 2.78, 0.55], [7.14, 9.92, 6.98], [2.85, 1.61, 0.28], [1.01, 8.84, 5.8], [8.81, 2.89, 3.8], [7.02, 0.56, 5.46], [4.07, 2.88, 2.4], [2.65, 8.94, 4.96], [10.0, 9.28, 7.33], [7.63, 6.4, 7.21], [0.89, 6.41, 0.47], [8.72, 7.64, 4.47], [3.99, 3.95, 6.91], [4.63, 6.66, 7.67], [9.73, 4.16, 9.09], [0.16, 2.73, 9.91], [1.55, 0.78, 3.11], [8.7, 3.41, 0.32], [1.25, 1.3, 4.78], [8.51, 4.11, 1.92], [2.15, 1.83, 1.89], [8.59, 0.6, 6.59], [2.74, 0.45, 4.38], [6.74, 0.7, 10.0], [6.37, 10.13, 2.37], [4.61, 5.45, 6.36], [2.55, 9.39, 3.09], [7.36, 0.65, 3.75], [10.04, 8.74, 4.25], [6.93, 5.08, 4.73], [9.65, 4.49, 3.34], [4.02, 6.58, 4.73], [7.82, 3.47, 8.63], [8.66, 2.04, 7.71], [2.51, 2.93, 6.38], [0.07, 9.05, 0.04], [0.04, 0.1, 5.6], [2.77, 5.6, 2.59], [2.84, 1.25, 8.8], [6.5, 2.02, 4.65], [1.99, 0.14, 5.92], [5.46, 9.61, 7.43], [7.9, 4.57, 3.35], [2.81, 2.99, 9.26]], "C": [[3.13, 4.13, 2.21], [0.47, 5.48, 9.28], [3.75, 1.61, 1.52], [1.85, 3.71, 1.8], [3.81, 8.0, 5.48], [9.84, 9.86, 8.83], [8.8, 1.29, 3.33], [1.39, 2.84, 5.24], [5.57, 5.99, 5.13], [9.08, 1.88, 0.29], [1.82, 6.67, 7.16], [4.18, 0.96, 4.26]], "N": [[2.99, 6.42, 3.7], [10.0, 9.56, 1.38], [0.51, 7.67, 10.01], [7.14, 0.21, 1.18], [1.39, 6.16, 1.94]], "Si": [[4.35, 0.1, 2.5], [6.46, 7.04, 8.74], [8.82, 0.68, 1.6], [7.05, 8.77, 4.42], [4.59, 5.94, 9.62], [1.66, 7.66, 3.38]]}}, "density": {"method": "It's an input.", "g_per_cm3": 1.94}, "pressure": {"method": "The static pressure at that density, in r²SCAN+rVV10 by our DFT code.", "known_error": "It was within 1.5 GPa of VASP's in 19 films. It depends on the quench, and isn't a prediction of a deposited film's stress.", "gpa": -6.9}, "thermal_conductivity": {"method": "Calculated by the harmonic theory of Allen and Feldman, in r²SCAN+rVV10 without spin, by our plane-wave PAW DFT code. That relaxed the cell's atoms again at its volume, to 0.003 eV/Å, and found its force constants by perturbation theory, at 500 eV and the k-point (¼, ¼, ¼). They were interpolated to 4×4×4 wavevectors. The long-ranged forces of the Born charges are left out in this cell, where the filled and empty levels at that k-point, which may be a defect's, lie within 0.5 eV, and the levels there are smeared by 0.05 eV. A mode's diffusivity sums its couplings to the others by the heat flux, and we gave that sum's delta function a Gaussian's standard deviation of 2 meV, which is four spacings of the lower half of the modes. The modes have Bose–Einstein statistics, and the structure is frozen at every temperature. Anharmonicity, the long free paths of sound waves, any electrons' heat and a film's interfaces are left out.", "known_error": "It failed its check, and can read far too low. For 17 films of silicon nitride, silicon and carbon at room temperature, it gave a median 0.7 of the measured value, and 0.4 to 1.0 for eight in ten. It told them apart no better than one constant does. Hydrogenated silicon came out at a third of the measured value, and a bulk diamond-like carbon at under a tenth. Three carbon films read 0.8 to 1.5 at room temperature, and 0.4 to 0.9 at 100 K.", "cautions": ["Some of these results are doubtful; see the notes after them."], "at_300_k_w_per_m_k": 1.08, "along_x_y_and_z_at_300_k_w_per_m_k": [1.01, 1.17, 1.08], "by_temperature_w_per_m_k": {"100 K": 0.37, "150 K": 0.613, "200 K": 0.814, "250 K": 0.968, "300 K": 1.08, "400 K": 1.24, "500 K": 1.32, "600 K": 1.38}, "notes_on_the_results": {"cautions": ["In this cell, halving or doubling the Gaussian changes the value at 100 K by 18%."]}}, "notes_on_the_results": {"remarks": ["The cells that count have small voids, as 3% of their volume lies over 2.5 Å from any atom."]}, "run_times": ["r²SCAN+rVV10 relaxation, perturbation theory and Allen–Feldman sums in our DFT code (100 atoms): 379 s on 16 vCPUs (AMD EPYC)."]}